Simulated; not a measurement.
{"formula": "ScGe", "space_group": "Cmcm", "property": "plasma frequency and Fermi velocity", "method": {"name": "r²SCAN", "program": "The DFT code and BoltzTraP2 26.3.1", "known_error": "In our tests on 28 metals, its plasma frequencies missed the measured ones by 13% in the median and were mostly too high, most of all in the magnets Fe and FeSn, at 1.7 and 2.6 times the measured."}, "notes": ["BoltzTraP2 interpolated the bands from 440 irreducible k-points. The sums over the Fermi surface are at 300 K, without spin–orbit coupling. The plasma frequency is Drude's, unscreened. All electrons are taken to have one mean free path λ, which isn't calculated. Correlations that make electrons heavier are left out."], "values": {"plasma_frequency_eV": 4.01, "rms_fermi_velocity_1e5_m_per_s": 5.0, "resistivity_times_mean_free_path_1e-16_ohm_m2": 15.8, "lowest_plasma_frequency_eV": 2.29, "highest_plasma_frequency_eV": 5.79, "resistivity_times_mean_free_path_along_best_axis_1e-16_ohm_m2": 7.36, "resistivity_times_mean_free_path_along_worst_axis_1e-16_ohm_m2": 50.1}, "structure": {"cell": {"a": 4.013, "b": 10.085, "c": 3.767}, "sites": [["Sc", "4c", 0, 0.1364, 0.25], ["Ge", "4c", 0, 0.4102, 0.25]], "relaxed_in": "r²SCAN", "starting_structure": "a calculated one from the Materials Project"}, "ground_state": {"method": "r²SCAN", "program": "dft", "energy_above_hull_meV_per_atom": 0, "magnetic_order": "none"}, "notes_on_the_results": {"notes": ["The plasma frequency is 5.79 eV along c, 3.07 along b and 2.29 along a, with a root mean square of 4.01.", "The resistivity times λ is 7.36 × 10⁻¹⁶ Ω m² along c, 29.6 along b and 50.1 along a, with a harmonic mean of 15.8."]}, "run_times": {"this_property": ["r²SCAN single point with band energies, 3 runs (4 atoms, 576 k-points): from 8 s (bands at 320 k-points) to 9 s (bands at 440 k-points) on 4 vCPUs (AMD EPYC), summing to 26 s.", "BoltzTraP2, band interpolation and Boltzmann transport, 2 runs (4 atoms, 3 bands): 4 s (168 irreducible k-points) and 4 s (440 irreducible k-points) on 4 vCPUs (AMD EPYC).", "Together these used 2.3 vCPU-minutes."]}}